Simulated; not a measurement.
{"formula": "SbSI", "space_group": "Pnma", "property": "relaxed structure and ground state", "method": {"name": "revTPSS", "program": "VASP 6.6.1", "in_general": "The crystal is relaxed with density functional theory in VASP, a plane-wave PAW code, using revTPSS, a meta-GGA functional, with spin. DFT starts from a learned potential's guess (PET-MAD or PET-OMat) where that lies near the starting structure, and from the starting structure too where the guess goes far. A few collinear magnetic orders are tried wherever a moment survives, and the relaxation keeps the starting symmetry unless such an order lowers it. All this is at 0 K, for perfectly ordered crystals, without zero-point energy, spin–orbit coupling, a Hubbard U or long-range dispersion forces. VASP gives the energies, forces and stresses, and our own optimiser moves the atoms and the cell, with the stress corrected for the finite cutoff.", "caveats": ["Spin–orbit coupling, which is left out, may narrow this gap. In our tests on 207 iodides, pooled over methods from PBE and r²SCAN to hybrids and G₀W₀, it took 0.2 eV off the gap in the median, and up to 0.5.", "In our tests this functional took one or more elements, which it isn't run on, to energies that seem too low by over 0.1 eV per atom. A compound could do the same."]}, "structure": {"cell": {"a": 8.622, "b": 4.076, "c": 10.333}, "sites": [["Sb", "4c", 0.1171, 0.25, 0.1238], ["S", "4c", 0.3445, 0.25, 0.4557], ["I", "4c", 0.0169, 0.25, 0.6766]], "relaxed_in": "revTPSS", "starting_structure": "a measured one from the Crystallography Open Database", "before_relaxation": {"space_group": "Pnma", "cell": {"a": 8.52, "b": 4.1, "c": 10.13}, "sites": [["Sb", "4c", 0.1189, 0.25, 0.1243], ["S", "4c", 0.3404, 0.25, 0.4502], ["I", "4c", 0.008, 0.25, 0.6724]]}}, "values": {"volume_Å3_per_atom": 30.26, "density_g_per_cm3": 5.13, "formation_energy_eV_per_atom": -0.351, "band_gap_eV": 1.69, "least_direct_gap_eV": 1.78, "magnetic_order": "none"}, "measured": ["Measured at an unlisted temperature: a = 8.520 Å, b = 4.100 Å and c = 10.130 Å (Kikuchi et al., Journal of the Physical Society of Japan 23, 337, 1967; COD 1537520). The relaxed volume is 2.6% larger. In the measured cell, the relaxed fractional coordinates put every atom within 0.09 Å of its measured place."], "notes_on_the_results": {"notes": ["Relaxed SbSI: space group Pnma, 12 atoms in the primitive cell, 30.26 Å³ per atom, 5.13 g/cm³", "Neighbours: Sb has 3 S (1 at 2.49 and 2 at 2.70 Å) and 2 I at 3.12 Å. S has 3 Sb (1 at 2.49 and 2 at 2.70 Å). I has 2 Sb at 3.12 Å (82° apart). The shortest Sb–Sb distance is 3.84 Å.", "The strongest bonds, judged by their lengths, form chains, and the shortest contact between those is S–I at 3.63 Å.", "Formation energy: −0.351 eV per atom, from rhombohedral Sb (space group R-3m), orthorhombic S₈ (space group Fddd) and solid I₂ (space group Cmce).", "Magnetism: no moments survive from a start with parallel spins.", "Band gap (revTPSS): 1.69 eV, indirect, from a point near k = (0.5, 0.14, 0) to a point near k = (0.33, 0, 0.44). The least direct gap is 1.78 eV, at a point near k = (0.22, 0, 0.33). Spin–orbit coupling, which is left out, may narrow this gap. In our tests on 207 iodides, pooled over methods from PBE and r²SCAN to hybrids and G₀W₀, it took 0.2 eV off the gap in the median, and up to 0.5. Here k is in the reciprocal axes of the conventional cell."]}, "run_times": {"this_calculation": ["VASP, revTPSS single point (12 atoms, 16 k-points, spin-polarised, light settings): 11 min on 4 vCPUs (AMD EPYC).", "The learned potential PET-OMat, finite-difference Hessian to precondition DFT's relaxation, 2 runs (12 atoms): 8 to 13 s each on 4 vCPUs.", "VASP, revTPSS relaxation (12 atoms, 16 k-points, 6 steps): 20 min on 4 vCPUs (AMD EPYC).", "VASP, revTPSS relaxation (12 atoms, 60 k-points, 3 steps): 6.8 min on 16 vCPUs (Intel Xeon).", "VASP, revTPSS single point with band energies (12 atoms, 36 k-points, bands at 168 k-points): 17 min on 16 vCPUs (Intel Xeon).", "Together these used 8.4 vCPU-hours."]}}